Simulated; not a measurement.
{"formula": "YI3", "space_group": "R-3", "property": "refractive index and optical absorption", "method": {"name": "r²SCAN+rVV10 by independent particles, moved to HSE06's gap, without excitons, local fields, phonons or spin–orbit coupling", "program": "dft", "known_error": "In our tests on 54 crystals with direct gaps over 1.2 eV, it missed the refractive index measured below the gap by 3% on average, while Abbe numbers were about a quarter too high, and absorption near the edge was often only half the measured."}, "notes": ["Local fields would lower the index and the absorption most for light polarised perpendicular to its layers. In our tests on four layered semiconductors, that index less the one within the layers was 0.2 to 0.6 too high, so a large birefringence may be half the real one, and a small one many times too small or of the wrong sign. If p, d or f levels of I form a band edge, spin–orbit coupling mixes them, which can brighten a weak or forbidden transition, though not one that parity forbids.", "The onsets share the error of HSE06's gap. In our tests on 150 semiconductors to which it gave 1 to 4 eV, HSE06 missed the measured gap by 0.3 eV on average, and was up to about 1 eV too narrow in ionic ones.", "Coordinates of k are in the reciprocal axes of the conventional cell.", "The remaining notes are on the crystal's structure and ground state.", "The gap of a halide in r²SCAN+rVV10 is typically 25 to 35% too narrow, by our tests.", "With spin–orbit coupling a gap in r²SCAN+rVV10 is usually too narrow, so it needn't be nearer the real one than the gap without."], "caution": "Some of these results are doubtful; see the notes after them.", "structure": {"cell": {"a": 7.493, "c": 20.812}, "sites": [["Y", "6c", 0, 0, 0.1663], ["I", "18f", 0.0009, 0.3423, 0.4158]], "relaxed_in": "r²SCAN+rVV10", "starting_structure": "a measured one from the Crystallography Open Database"}, "values": {"refractive_index_at_long_wavelengths": 2.09, "electronic_permittivity": 4.36, "refractive_index_at_589_nm": 2.18, "refractive_index_at_589_nm_by_polarisation": {"across c": 2.19, "along c": 2.16}, "birefringence_at_long_wavelengths": 0.025, "birefringence_at_589_nm": 0.033, "abbe_number": 15, "onset_of_direct_absorption_at_1_per_μm_eV": 3.97, "onset_above_band_gap_eV": 0.3, "onset_of_direct_absorption_at_10_per_μm_eV": 4.11, "direct_absorption_at_589_nm_per_μm": 0, "efficiency_of_an_ideal_solar_cell_0.5_μm_thick_by_direct_absorption_percent": 0.0}, "ground_state": {"method": "r²SCAN+rVV10", "program": "dft", "energy_above_hull_meV_per_atom": 0, "magnetic_order": "none"}, "notes_on_the_results": {"notes": ["Every transition is moved up by 0.60 eV, which makes the least direct gap 3.92 eV, as in HSE06. The band gap in HSE06 is 3.67 eV, and without phonons nothing is absorbed between the two.", "The transition across r²SCAN+rVV10's least direct gap, at the zone-boundary point k = (0.5, 0, 0.5), is forbidden or nearly so: its Kane energy 2|p|²/m is under 0.01 eV. The first transition at that point whose mean Kane energy is 1 eV or more lies 0.45 eV higher.", "The polarisations' onsets lie close together: their spread, from where one reaches 1 per μm to where all do, is 0.06 eV.", "Up to 11 eV, the mean ε₂, smoothed, has peaks of 6.8 at 4.5 eV, 5.9 at 6.6 eV and 5.9 at 8.0 eV.", "Spin–orbit coupling, which is left out, narrows the least direct gap by 0.21 eV, and may move the onsets by as much."]}, "run_times": {"this_property": ["HSE06 single point with band energies (8 atoms, 16 k-points, bands at 2 k-points): 17 s on 16 vCPUs (AMD EPYC).", "r²SCAN+rVV10 single point with independent-particle optics, 2 runs (8 atoms, 4×4×4 k-mesh): 31 s (1 k-point for the optics, 32 empty bands) and 13 min (67 empty bands) on 4 vCPUs (AMD EPYC).", "Together these used 58 vCPU-minutes."]}}